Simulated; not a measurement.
{"formula": "TlMnAlF6", "space_group": "P312", "property": "effective masses", "method": {"name": "r²SCAN+U without spin–orbit coupling or phonons, as the bare bands' conductivity masses, averaged over each edge's carriers at 300 K", "program": "The DFT code and BoltzTraP2 26.3.1"}, "notes": ["A carrier's mass is the harmonic mean over directions.", "The distance to the next band is the least at one k-point, among the states within 0.1 eV of the edge.", "A density-of-states mass is that of one band with both spins which would hold as many carriers.", "Spin–orbit coupling on its heavy atoms can change the masses markedly.", "The moments are held in their order, which a real crystal may have lost at 300 K. Another order, even of nearly the same energy, can halve or double a heavy mass.", "These masses can depend strongly on the U, and with the same U two codes differed by a quarter in one of our tests. Real carriers in such a crystal may hop as small polarons, which are left out.", "Coordinates of k are in the reciprocal axes of the conventional cell.", "The remaining notes are on the crystal's structure and ground state.", "In our tests on five chlorides and bromides, the gap in r²SCAN with a U was up to 1.5 eV too narrow. We have tested no fluoride, whose gap may be several eV too narrow.", "With spin–orbit coupling a gap in r²SCAN+U is usually too narrow, so it needn't be nearer the real one than the gap without.", "r²SCAN+U can choose the wrong magnetic order, or give one to a crystal that really has none."], "caution": "Some of these results are doubtful; see the notes after them.", "values": {"electron_mass_mₑ": 1.0, "electron_masses_by_direction_mₑ": {"in the ab plane": 0.92, "along c": 1.2}, "electron_density_of_states_mass_mₑ": 1.5, "effective_density_of_conduction_states_at_300_K_per_cm3": 4.4e+19, "conduction_bottom_at": "M", "distance_to_the_next_conduction_band_of_its_spin_eV": 1.2, "distance_to_the_conduction_bottom_of_the_other_spin_eV": 0.05, "hole_mass_mₑ": 12, "hole_masses_by_direction_mₑ": {"in the ab plane": 12, "along c": 11}, "hole_density_of_states_mass_mₑ": 8.1, "effective_density_of_valence_states_at_300_K_per_cm3": 5.8e+20, "valence_top_at": "near k = (0.66, −0.33, 0.25)", "distance_to_the_next_valence_band_of_its_spin_eV": 0.0, "distance_to_the_valence_top_of_the_other_spin_eV": 1.21}, "structure": {"cell": {"a": 5.344, "c": 5.908}, "sites": [["Tl", "1a", 0, 0, 0], ["Mn", "1d", "1/3", "2/3", 0.5], ["Al", "1f", "2/3", "1/3", 0.5], ["F", "6l", 0.4002, 0.0423, 0.6752]], "relaxed_in": "r²SCAN+U (U = 1.7 eV on Mn)", "starting_structure": "a calculated one from the Alexandria database"}, "ground_state": {"method": "r²SCAN+U", "program": "dft", "energy_above_hull_meV_per_atom": 31, "magnetic_order": "ferromagnetic", "kind_of_order_is_decided_in_this_method": false}, "notes_on_the_results": {"notes": ["The remaining notes are on the crystal's structure and ground state.", "The crystal lies 31 meV per atom above another structure of this formula, one built by analogy with a form of CsMnAlF₆, in space group Imma.", "The magnetic order is undecided, since the lowest states are too close to rank with confidence.", "The gap depends on the order: in r²SCAN+U and on the same k-points, another state, with opposed spins and no net moment, has a gap that is 0.07 eV wider."], "on_the_method": {"known_error": "We have no test on magnets or on bands as narrow as its holes', whose masses depend strongly on the functional and the U, and whose real carriers often hop as small polarons."}}, "run_times": {"this_property": ["r²SCAN+U single point with band energies, 5 runs (9 atoms, 392 k-points, spin-polarised): from 9 s (bands at 55 k-points) to 28 s (bands at 320 k-points) on 16 vCPUs (Intel Xeon), summing to 94 s.", "r²SCAN+U single point with band energies (9 atoms, 392 k-points, bands at 1 k-point, spin-polarised): 12 s on 4 vCPUs (AMD EPYC).", "BoltzTraP2, band interpolation and Boltzmann transport (9 atoms, 4 bands, 364 irreducible k-points): 6 s on 4 vCPUs (Intel Xeon).", "Together these used 26 vCPU-minutes."]}}